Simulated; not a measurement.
{"fragment": "C2H5", "formula": "C2H5", "covered_by": "I*, 6 in the cell, or 5.3 a nm²", "face": "Mo(110)", "about": "Part of a network of reactions for the thermal atomic layer deposition of Mo on itself. The slab was cut from the crystal at rev-vdW-DF2's lattice (a = 3.149 Å), and is 6.7 Å thick, with its lowest 50% of atoms held. In rev-vdW-DF2's tests of this slab with Cl, CO and an adatom, a finer k-mesh than the energies' moved an energy of adsorption by up to 0.03 eV (1.5%), a wider cell (where the site was the same) by 0.02 eV (0.8%), and more held layers by 0.02 eV (0.9%), where the percentages are of those energies' mean size. ", "method": "Plane-wave PAW DFT in our DFT code. rev-vdW-DF2 made the structures and vibrations, from starts that learned potentials proposed, and r²SCAN+rVV10, optB88-vdW and RPBE are single points on those structures. optB88-vdW is close kin to rev-vdW-DF2, so their agreement shows little. RPBE has no dispersion, so it binds large fragments too weakly, to the slab and to each other. A star marks what is adsorbed. Energies are electronic, with no zero-point energy unless they say so. PET-MAD ran with D3 dispersion. The slab is Mo64, with its lowest 32 atoms held, in a cell of 1.12 nm² by 25 Å, with a dipole correction. Its k-mesh is 2×2 shifted for structures and 3×3 for energies, which are extrapolated from a Gaussian smearing of 0.2 eV. Each energy had a search for lower electronic states. rev-vdW-DF2's also tested for a magnet, and the other methods have spin only where it found one. In a bond or a structure the slab's atoms are marked (s) and the layer's (l), and z is from the slab's highest atom under the layer alone. Atoms count as bonded within 1.22 times the sum of their covalent radii plus 0.1 Å, and hollows of different stacking aren't told apart. Wavenumbers are with the slab held still, so by the reduced mass the stretch of a bond to one of its atoms is too low, by up to about half where that atom is much the lighter. The layer is held still too, so the stretch of a heavy atom's bond to one of its light atoms can be several times too low. The layer's copies are spectators, and whatever the equation names is added to them. Every structure has that same count, which stay whole on the slab but are arranged anew, and its energy is taken against the layer alone, as its own search arranged it, which needn't be the lowest way. What is added can squeeze the spectators into the rest of a small cell, which can cost more than on a wide face at this coverage. Only a metal atom that is added, bare or in a complex, may bond to spectators, and not if one of its ligands is their like. Any other bond to one counts as another species, and so as another step. Whether such a layer would form, or last at a process's temperature, isn't tested here.", "the_layer_alone_in_rev-vdW-DF2": {"copies_by_their_bonds": {"I to 3 Mo": 6}}, "known_errors": ["Against 9 binding energies of H, O and small molecules on Ru, Rh and Ir, derived from measurements, the mean absolute error was 0.33 eV (29% of the mean size) in rev-vdW-DF2, 0.49 (43%) in r²SCAN+rVV10, 0.33 (29%) in optB88-vdW and 0.29 (25%) in RPBE. In rev-vdW-DF2, all of them were too strong. RPBE's error is mostly that of NH₃ and two alkanes, which it binds too weakly or not at all. In rev-vdW-DF2, 7 differences between them of over 0.2 eV (0.61 on average) were 25% off, and 100% had the right sign. So rev-vdW-DF2 missed our pass mark (0.2 eV and 25%, with differences under 50% off and 85% right in sign). Trends between faces are barely tested. No measured case had a halogen, a precursor or a large ligand, or was on Mo or a compound.", "That check is of clean faces. Among spectators only two values were checked, water's binding among O on Ru and CO's barrier to burning among O on Rh (with 0.44 of a layer, against the measured 0.5), and the mean absolute error was 0.18 eV (20% of the mean size) in rev-vdW-DF2, 0.33 (37%) in r²SCAN+rVV10, 0.18 (21%) in optB88-vdW and 0.27 (30%) in RPBE. These are too few for a pass.", "A lower arrangement may exist. A fragment that is no step's reactant has seldom had such a start.", "Of 161 random states and tops on covered faces, a search twice as long from another seed found one lower by over 0.1 eV for 29 (18%), by 1.12 eV at most, and only a higher one for 25. It found one for 1 of the 2 that had none.", "In 14 random cases with no spin in the narrower cells, VASP's r²SCAN+rVV10 gave the saddles' heights over their two ends within 0.008 eV of this program's on average (1.0% of their mean size), and 0.04 eV at worst."], "search": "The learned potential PET-MAD relaxed 72 starts, and then 32 changes to the lowest. Some were set aside, as it bonded to a spectator (23 starts); it broke up (2 starts). Another learned potential relaxed the lowest again. DFT relaxed 5 of the proposed structures.", "reaction": "2 CH4(g) → C2H5* + 1.5 H2(g)", "its_energy_eV": {"covered": {"rev-vdW-DF2": 1.23, "r²SCAN+rVV10": 1.26, "optB88-vdW": 1.31, "RPBE": 2.44, "range": "1.21 eV, 78% of their mean size (0.08 eV without RPBE)", "signs": "agree"}, "clean": {"rev-vdW-DF2": 0.4, "r²SCAN+rVV10": 0.38, "optB88-vdW": 0.49, "RPBE": 1.32}}, "rise_from_the_clean_face_eV": {"rev-vdW-DF2": 0.83, "r²SCAN+rVV10": 0.88, "optB88-vdW": 0.82, "RPBE": 1.12, "range": "0.30 eV, 33% of their mean size (0.06 eV without RPBE)", "signs": "agree"}, "in_rev-vdW-DF2": {"bonded": "C to 3 Mo; C to 1 Mo; H to 1 Mo", "bonded_on_the_clean_face": "C to 3 Mo; H to 1 Mo (×3); C to 1 Mo", "bonds_to_the_slab_Å": {"C1–Mo(s)": [2.33, 2.33, 2.58], "C4–Mo(s)": [2.49], "H7–Mo(s)": [2.02]}, "own_bonds_Å": {"C1–H2": 1.12, "C1–H3": 1.12, "C1–C4": 1.53, "C4–H5": 1.1, "C4–H6": 1.1, "C4–H7": 1.16}, "bader_charge_e": -0.49, "bader_charges_e": {"C1": -0.46, "H2": -0.01, "H3": 0.01, "C4": -0.05, "H5": 0.04, "H6": 0.04, "H7": -0.05}, "work_function_eV": {"the_layer_alone": 4.17, "with_it": 4.04}, "wavenumbers_cm-1": "155 186 251 260 326 390 574 916 919 1022 1127 1168 1285 1301 1381 1541 2313 2687 2715 2949 3023", "to_the_nearest_spectators_Å": ["H2–I(l) 2.80", "H3–I(l) 3.06", "H5–I(l) 3.11"], "structure_Å": "C1 0.00 0.00 1.70; H2 -0.28 -1.04 2.02; H3 -0.88 0.62 2.03; C4 1.24 0.42 2.48; H5 1.11 1.40 2.97; H6 1.52 -0.34 3.22; H7 2.23 0.51 1.89; Mo(s) -0.27 -1.94 0.01; Mo(s) -1.25 0.70 -0.14; Mo(s) 1.49 0.61 0.01; I(l) -0.39 -3.81 2.33; I(l) -3.43 -1.01 2.48; I(l) -0.67 3.85 2.26"}, "run_times": ["a search for a fragment's layers with the learned potential PET-MAD (74 atoms): 528 s on 16 vCPUs (AMD EPYC).", "anneals by molecular dynamics, and relaxations with a learned potential, and not DFT (70 atoms): 91 s on one shared H100.", "relaxations with a learned potential, and not DFT, 2 runs (70 to 77 atoms): 1 to 2 s each on one shared H100.", "rev-vdW-DF2 relaxation of a slab in our DFT code, 9 runs (70 to 77 atoms): 46 to 402 s each on 16 vCPUs (AMD EPYC, Intel Xeon).", "rev-vdW-DF2 single point on a slab in our DFT code, with a search for lower electronic states, 4 runs (70 to 77 atoms): 30 to 438 s each on 16 vCPUs (AMD EPYC).", "a search for a fragment's poses with the learned potential PET-MAD (71 atoms): 98 s on 16 vCPUs (AMD EPYC).", "a search for a fragment's poses among spectators with the learned potential PET-MAD (77 atoms): 333 s on 16 vCPUs (Intel Xeon).", "r²SCAN+rVV10 single point on a slab in our DFT code, with a search for lower electronic states, 2 runs (70 to 77 atoms): 312 to 316 s each on 16 vCPUs (AMD EPYC, Intel Xeon).", "optB88-vdW single point on a slab in our DFT code, with a search for lower electronic states, 2 runs (70 to 77 atoms): 83 to 159 s each on 16 vCPUs (Intel Xeon).", "RPBE single point on a slab in our DFT code, with a search for lower electronic states, 2 runs (70 to 77 atoms): 56 to 58 s each on 16 vCPUs (AMD EPYC).", "rev-vdW-DF2 force constants of an adsorbate by finite differences in our DFT code, 2 runs (77 atoms): 307 to 447 s each on 16 vCPUs (AMD EPYC)."]}